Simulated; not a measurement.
{"molecule": "SiH3(OEt)", "what": "The cross section and rate for the ionisation of ethoxysilane by electrons, with its polarisability, in the gas", "formula": "C2H8OSi", "ligands": {"OEt": "ethoxo"}, "about": "Each species is calculated as one molecule in vacuum, in its lowest form found. Molecules are chosen to fill series, and some have never been made.", "series": ["The ions of Si(OEt)X3, in the gas", "The ions of SiH3X, in the gas", "The ions of SiHₙ(OEt), in the gas", "The ions of SiH₄₋ₙ(OEt)ₙ, in the gas"], "method": {"structure": "The lowest form found of the neutral, a singlet, from starts that the learned potential OrbMol-v2 proposed. It was relaxed in ωB97X-D3(BJ), in PySCF.", "cross_section": "The binary-encounter-Bethe (BEB) model of Kim and Rudd (Phys. Rev. A 50, 3954), a formula with no fitted constant, on the binding and kinetic energies of Hartree–Fock orbitals from PySCF 2.15.1. Those are in def2-TZVP. The level with the largest share (96%) of the orbital that ωB97X-D3(BJ)'s ion lacks is moved to ωB97M-V's vertical ionisation energy, as is any that lies above that, and the others keep Hartree–Fock's energies, which are often too deep. The rates depend strongly on those levels, so they're rougher than the peak. It's the total over all the ions that a collision gives, but leaves out excitation followed by autoionisation. Orbitals of like energies are listed together. Atoms beyond Ne have that basis uncontracted, and SBKJC core potentials, after Huo and Kim (Chem. Phys. Lett. 319, 576). Ionisation from those cores is left out.", "on_G₀W₀'s_levels": "The same sum, on ωB97X-D3(BJ)'s orbitals in that basis, with their binding energies from PySCF's G₀W₀ (density-fitted, by analytic continuation), and with no level moved. Each estimates a band of the photoelectron spectrum, without spin–orbit coupling, though beyond about 20 eV a real band often breaks up into satellites. Levels that DFT puts deeper than 40 eV only keep DFT's energies, and are marked so. A level's make-up is Löwdin's, in the free atoms' orbitals.", "dipole_and_polarisability": "ωB97M-V without its VV10 term, in PySCF, with all electrons in x2c-TZVPPall and diffuse functions. The polarisability is the electronic part alone, from the dipole in small static fields."}, "checks_against_measurements": ["On 13 measured peak cross sections of main-group molecules (etchants, CO2 and halides of Si, Ga, Ge and Sn), BEB on Hartree–Fock's levels is off by a mean of 1.54 Å² (20.6%), and it misses the limits that were set beforehand (20% in values, 50% in their differences, and 85% of those with the right sign). Its mean signed error is -9.8%, and its largest is 3.71 Å². Its differences between related molecules are 38% off, and 10 of the 11 that are clearly not zero have the right sign. On those 13, BEB on G₀W₀'s levels is off by 22.7%, and misses the limits too. On 7 more (alcohols, oxides of nitrogen and C2H2), which are too few to judge, the two are off by 12.5% and 20.6%, or 16.1% and 19.5% with a rough value for SiMe4.", "The rates, and the cross sections away from the peak, aren't checked.", "On 240 measured photoelectron bands up to 20 eV, of 50 small closed-shell molecules with no metal (matched in order), G₀W₀ is off by a mean of 0.24 eV (1.6%) and at most 1.0 eV, which passes the limit of 3% that was set beforehand. On 58 measured first bands of closed shells, many with heavy atoms, G₀W₀ is off by a mean of 0.15 eV (1.3%) and at most 0.5 eV, which passes the limit of 3% that was set beforehand. Radicals' aren't checked.", "On 16 measured polarisabilities (of hydrides, halides, three metallocenes and OsO4), ωB97M-V is off by a mean of 0.31 Å³ (3.6%), which passes the limit of 6% that was set beforehand, as do its trends. It had no case like this one, so this counts as unchecked."], "vertical_ionisation_energy_eV": {"ωB97M-V": 10.46, "PBE0-D3(BJ)": 10.21, "r²SCAN-D4": 10.03, "B2GP-PLYP-D3(BJ)": 10.62, "CCSD(T)": 10.69}, "Hartree–Fock_orbitals_[binding_eV,kinetic_eV,electrons]": [[11.9, 41.1, 2, "moved to the ionisation energy"], [12.6, 35.8, 2], [13.2, 23.0, 2], [13.3, 30.6, 2], [14.7, 32.0, 4], [16.1, 41.9, 2], [16.9, 28.0, 2], [17.9, 30.5, 2], [20.0, 26.8, 2], [23.0, 38.3, 2], [27.7, 39.0, 2], [36.8, 68.2, 2], [306.2, 436.0, 4], [559.2, 794.4, 2]], "BEB_cross_section_Å²": {"12 eV": 0.159, "15 eV": 0.935, "20 eV": 3.19, "30 eV": 6.84, "50 eV": 9.91, "70 eV": 10.6, "100 eV": 10.4, "200 eV": 8.33, "500 eV": 4.9, "1000 eV": 2.97}, "its_peak": {"eV": 76, "Å²": 10.7}, "BEB_rate_coefficient_for_Maxwellian_electrons_m³_per_s": {"kT = 2 eV": {"value": 1.4e-16, "with_the_methods'_highest_and_lowest_ionisation_energies": [1.3e-16, 1.7e-16]}, "kT = 3 eV": {"value": 1.4e-15, "with_the_methods'_highest_and_lowest_ionisation_energies": [1.4e-15, 1.6e-15]}, "kT = 5 eV": {"value": 1.1e-14, "with_the_methods'_highest_and_lowest_ionisation_energies": [1.1e-14, 1.2e-14]}, "kT = 10 eV": {"value": 6.6e-14, "with_the_methods'_highest_and_lowest_ionisation_energies": [6.5e-14, 6.8e-14]}}, "on_G₀W₀'s_levels": {"G₀W₀_levels_[binding_eV,kinetic_eV,electrons,make-up]": [[10.9, 47.7, 2, "57% O 2p, 33% H 1s"], [11.6, 46.4, 2, "49% O 2p, 27% H 1s"], [12.7, 21.7, 2, "53% H 1s, 22% Si 3p"], [12.7, 24.9, 2, "44% H 1s, 25% Si 3p"], [13.9, 31.3, 4, "41% C 2p, 35% H 1s"], [14.9, 39.9, 2, "44% C 2p, 33% O 2p"], [16.0, 30.0, 2, "31% H 1s, 24% C 2p"], [16.6, 28.8, 2, "55% C 2p, 23% H 1s"], [18.5, 25.3, 2, "30% H 1s, 27% Si 3s"], [20.8, 39.2, 2, "32% C 2s, 30% H 1s"], [24.5, 40.2, 2, "51% C 2s, 25% H 1s"], [31.3, 68.0, 2, "64% O 2s"], [280.2, 435.5, 4, "99% C 1s", "DFT's"], [522.8, 793.8, 2, "100% O 1s", "DFT's"]], "BEB_cross_section_Å²": {"12 eV": 0.118, "15 eV": 1.14, "20 eV": 3.76, "30 eV": 7.73, "50 eV": 10.9, "70 eV": 11.6, "100 eV": 11.3, "200 eV": 8.97, "500 eV": 5.25, "1000 eV": 3.18}, "its_peak": {"eV": 74, "Å²": 11.6}, "BEB_rate_coefficient_for_Maxwellian_electrons_m³_per_s": {"kT = 2 eV": 1.6e-16, "kT = 3 eV": 1.7e-15, "kT = 5 eV": 1.3e-14, "kT = 10 eV": 7.5e-14}, "agreement": "Its first level, at 10.89 eV, is 4% above ωB97M-V's vertical ionisation energy. Its peak is 9% above that on Hartree–Fock's levels, and its rate at kT = 3 eV is 15% above theirs."}, "in_ωB97M-V": {"dipole_moment_D": 1.16, "mean_polarisability_Å³": 8.61}, "atoms_in_ωB97X-D3(BJ)_Å": "Si 0.000 0.000 0.000; H -1.337 -0.489 -0.399; H 0.398 -0.596 1.304; H 1.016 -0.395 -1.012; C 0.597 3.893 0.495; C 1.012 2.436 0.480; O -0.107 1.637 0.113; H 0.244 4.198 -0.493; H -0.210 4.051 1.213; H 1.444 4.525 0.775; H 1.829 2.278 -0.237; H 1.374 2.131 1.471", "run_times": ["ωB97X-D3(BJ) relaxations of a neutral species, with its vibrations, and its single points in four functionals and with spin–orbit coupling, and its ions at that structure, its Hartree–Fock orbitals and its dipole in small fields, in PySCF (12 atoms): 401 s on 4 vCPUs (AMD EPYC).", "ωB97X-D3(BJ) single points of a neutral and its cation, with the neutral's Hartree–Fock orbitals and G0W0 levels, in PySCF (12 atoms): 48 s on 4 vCPUs (AMD EPYC)."]}